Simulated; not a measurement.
{"formula": "ScHfFe2", "space_group": "P4/mmm", "property": "magnetic ordering temperature, exchange couplings and magnons", "method": {"name": "r²SCAN linear response, with a classical Monte Carlo", "program": "The DFT code and UppASD 6.0.2"}, "notes": ["The spins are turned slightly, with all the electrons free to relax, and the energy is mapped on E = −Σ J e·e over pairs of unit vectors, so a positive J favours parallel spins.", "The Curie–Weiss temperature is much rougher than an ordering temperature, and can have the wrong sign where couplings compete.", "A coupling's neighbours are the number of such pairs that an atom of its first site has, on average.", "The values leave out spin–orbit coupling.", "The remaining notes are on the crystal's structure and ground state.", "r²SCAN puts the magnetic metals Cr, Fe and Co too low in energy beside many of their compounds, so one that has been made can seem unstable, most of all where that element is among its competing phases.", "r²SCAN can give a metal moments that are too large, or that the real one lacks, and can choose the wrong order."], "caution": "Some of these results are doubtful; see the notes after them.", "values": {"neel_temperature_K": 564, "mean_field_temperature_K": 840, "curie_weiss_temperature_K": 646, "model_keeps_the_order": true, "magnon_bandwidth_meV": 771, "fastest_magnon_speed_km_per_s": 91, "slowest_magnon_speed_km_per_s": 50, "mean_spins_with_what_they_induce_μB": {"Fe": 1.2}, "chief_couplings": [{"pair": "Fe–Fe", "distance_Å": 2.9, "neighbours": 1, "spins": "parallel", "J_meV": 78.4}, {"pair": "Fe–Fe", "distance_Å": 3.23, "neighbours": 2, "spins": "parallel", "J_meV": 38.2}, {"pair": "Fe–Fe", "distance_Å": 3.23, "neighbours": 2, "spins": "opposed", "J_meV": 19.6}, {"pair": "Fe–Fe", "distance_Å": 3.37, "neighbours": 1, "spins": "parallel", "J_meV": 33.6}, {"pair": "Fe–Fe", "distance_Å": 4.34, "neighbours": 2, "spins": "opposed", "J_meV": -15.7}, {"pair": "Fe–Fe", "distance_Å": 4.34, "neighbours": 2, "spins": "parallel", "J_meV": -5.9}, {"pair": "Fe–Fe", "distance_Å": 4.56, "neighbours": 4, "spins": "opposed", "J_meV": -7.4}, {"pair": "Fe–Fe", "distance_Å": 6.27, "neighbours": 2, "spins": "parallel", "J_meV": 8.1}, {"pair": "Fe–Fe", "distance_Å": 6.45, "neighbours": 2, "spins": "parallel", "J_meV": 8.9}, {"pair": "Fe–Fe", "distance_Å": 6.45, "neighbours": 2, "spins": "parallel", "J_meV": 3.6}]}, "structure": {"cell": {"a": 3.227, "c": 6.271}, "sites": [["Sc", "1a", 0, 0, 0], ["Hf", "1b", 0, 0, 0.5], ["Fe", "2h", 0.5, 0.5, 0.2687]], "relaxed_in": "r²SCAN", "starting_structure": "a calculated one from the Alexandria database"}, "ground_state": {"method": "r²SCAN", "program": "dft", "energy_above_hull_meV_per_atom": 197, "magnetic_order": "antiferromagnetic"}, "notes_on_the_results": {"notes": ["With all its spins parallel, the crystal lies 10 meV per spin above this order in r²SCAN, which is far less than in the model. So its spins don't follow the model, and none of these values can be relied on.", "In this calculation it is a metal.", "All of one atom's couplings add up to: Fe +274 meV. In such a sum each counts as positive where it favours this order. The model fades them out between 12 and 24 Å, and each sum is of the faded ones, though the chief couplings are given whole. Pairs that the crystal's symmetry relates have different couplings in this order, which no Heisenberg model on a rigid lattice would give. One cause may be that the order strains the cell, so that the pairs' lengths differ from those listed by up to 0.14 Å. The couplings are therefore averaged for all but the magnons, and then add up to: Fe +217 meV. In the model, parallel spins lie 25 meV per spin above this order, with the structure held.", "In the model this order is stable against every small turn, so no spiral, canting or other order lies lower.", "Couplings that oppose this order cancel 31% of those that favour it. The Monte Carlo's figure is sensitive to errors in that share.", "The magnons are from linear spin-wave theory without anisotropy. The higher magnons would be broadened by the electrons' spin flips.", "The response is on a k-mesh of 768 points, with a smearing of 0.1 eV.", "A metal's distant couplings converge slowly. In our test on 142 metals of up to 16 atoms, by the force theorem, a k-mesh 1.5 times as fine, with the couplings faded out by 36 Å, changed the mean-field temperature by a median 1%. It changed those stiffnesses and magnon speeds that we would give as values by a median 3%, and one in ten by over 14%, and it reversed the order's stability against small turns in 9 of the metals.", "The remaining notes are on the crystal's structure and ground state.", "In its magnetic order, a distortion strains the crystal by up to 2.2%, which is averaged out in the structure that is given."]}, "run_times": {"this_property": ["r²SCAN single point (8 atoms, 108 k-points, spin-polarised, light settings): 20 s on 4 vCPUs (Intel Xeon).", "r²SCAN single point with exchange couplings (8 atoms, 768 k-points, spin-polarised): 13 min on 16 vCPUs (Intel Xeon).", "UppASD, classical Heisenberg Monte Carlo temperature scan with the model's ground state and spin waves (4 spins and 3,576 couplings per cell, supercells of some thousands of spins): 7.3 min on 4 vCPUs (AMD EPYC).", "Together these used 4.0 vCPU-hours."]}}